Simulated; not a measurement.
{"formula": "Zr2Au", "space_group": "C2/m", "property": "orbital make-up of the electronic states", "method": {"name": "r²SCAN, with Löwdin's projections of the states", "program": "our DFT code", "known_error": "In our tests on 61 crystals, our DFT code and VASP agreed within 0.05 eV on a centre and 1 point on a share nine times in ten, but another choice of orbitals often changes a share by 10 to 60% of itself, and typically moves a centre by 0.1 eV, or by 0.3 for an early metal's d and 0.7 for a metal's p."}, "notes": ["Our DFT code projects the states on free atoms' orbitals, made orthogonal by Löwdin's method, and our own script averages over energy, so counts and shares are approximate.", "A shell's centre is the mean energy of the middle 80% of its filled states, over all its element's atoms, and its marks are the means around their 10% and 90% points. Its count includes its share of the bonds, so a formally empty shell has one too.", "Energies are from the Fermi level, and states are counted down to −12 eV, or −17 for Zr 4d. A shell may have gaps between its marks, so its centre is a mean and needn't be a level. Weight in a distant band can pull a mark far out, and the centre too.", "Densities of states are of both spins, and are converged to about 5%, except beside narrow peaks and in dips. Those at the Fermi level are averaged over about 0.1 eV, so beside a steep edge they take in its tail.", "The rest of the states lies in shells that aren't named, such as most elements' outer s, or in no orbital, as between the atoms. Most metals' empty p shells aren't projected on, so their neighbours' counts and shares take in part of that weight.", "These states are calculated without spin–orbit coupling, which would split Au 5d."], "structure": {"cell": {"a": 12.195, "b": 3.367, "c": 6.368, "beta": 104.87}, "sites": [["Zr", "4i", 0.0195, 0, 0.2588], ["Zr", "4i", 0.3225, 0, 0.3789], ["Au", "4i", 0.3385, 0, 0.9296]], "relaxed_in": "r²SCAN", "starting_structure": "a calculated one from the Alexandria database"}, "values": {"filled_shells": {"Zr 4d": {"electrons_per_atom": 3.1, "centre_eV": -1.56, "lower_mark_eV": -4.8, "upper_mark_eV": -0.3}, "Au 5d": {"electrons_per_atom": 9.5, "centre_eV": -5.21, "lower_mark_eV": -6.0, "upper_mark_eV": -3.9}}, "states_at_the_fermi_level_per_eV_per_atom": 0.76, "mean_states_per_eV_per_atom_in_ranges_from_the_fermi_level": {"−1.5 to 0 eV": 0.96, "−0.3 to 0 eV": 0.81, "0 to 0.3 eV": 0.76, "0 to 1.5 eV": 0.93}, "shares_at_the_fermi_level_percent": {"Zr 4d": 77, "Au 5d": 3, "the rest": 20}, "states_at_the_fermi_level_per_eV_per_atom_of_its_element": {"Zr 4d": 0.87, "Au 5d": 0.07}}, "ground_state": {"method": "r²SCAN", "program": "our DFT code", "energy_above_hull_meV_per_atom": 78, "magnetic_order": "none"}, "notes_on_the_results": {"notes": ["Within 1.5 eV of the Fermi level the density of states, per eV and atom and averaged over about 0.1 eV, is highest (1.37) at +1.05 eV. Within 1.5 eV of the Fermi level it is lowest (0.69) at +0.30 eV.", "The remaining notes are on the crystal's structure and ground state.", "The crystal lies 78 meV per atom above another structure of this formula, a measured one (COD 1510330) in space group I4/mmm."]}, "run_times": {"this_property": ["Our DFT code, r²SCAN single point with density of states (6 atoms, 726 k-points, 4,400-point k-mesh for the density of states): 87 s on 16 vCPUs (Intel Xeon)."]}}